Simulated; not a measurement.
{"formula": "MgAgAl", "space_group": "Imma", "property": "orbital make-up of the electronic states", "method": {"name": "r²SCAN, with Löwdin's projections of the states", "program": "our DFT code", "known_error": "In our tests on 61 crystals, our DFT code and VASP agreed within 0.05 eV on a centre and 1 point on a share nine times in ten, but another choice of orbitals often changes a share by 10 to 60% of itself, and typically moves a centre by 0.1 eV, or by 0.3 for an early metal's d and 0.7 for a metal's p."}, "notes": ["Our DFT code projects the states on free atoms' orbitals, made orthogonal by Löwdin's method, and our own script averages over energy, so counts and shares are approximate.", "A shell's centre is the mean energy of the middle 80% of its filled states, over all its element's atoms, and its marks are the means around their 10% and 90% points. Its count includes its share of the bonds, so a formally empty shell has one too.", "Energies are from the Fermi level, and states are counted down to −12 eV, or −17 for Al 3p. A shell may have gaps between its marks, so its centre is a mean and needn't be a level. Weight in a distant band can pull a mark far out, and the centre too.", "Densities of states are of both spins, and are converged to about 5%, except beside narrow peaks and in dips. Those at the Fermi level are averaged over about 0.1 eV, so beside a steep edge they take in its tail."], "caution": "Some of these results are doubtful; see the notes after them.", "structure": {"cell": {"a": 5.33, "b": 5.5, "c": 7.388}, "sites": [["Mg", "4e", 0, 0.25, 0.6253], ["Ag", "4a", 0, 0, 0], ["Al", "4c", 0.25, 0.25, 0.25]], "relaxed_in": "r²SCAN", "starting_structure": "a calculated one from the Alexandria database"}, "values": {"filled_shells": {"Ag 4d": {"electrons_per_atom": 9.8, "centre_eV": -6.06, "lower_mark_eV": -7.1, "upper_mark_eV": -4.9}, "Al 3p": {"electrons_per_atom": 3.1, "centre_eV": -3.56, "lower_mark_eV": -7.3, "upper_mark_eV": -0.9}}, "states_at_the_fermi_level_per_eV_per_atom": 0.21, "mean_states_per_eV_per_atom_in_ranges_from_the_fermi_level": {"−1.5 to 0 eV": 0.25, "−0.3 to 0 eV": 0.22, "0 to 0.3 eV": 0.23, "0 to 1.5 eV": 0.33}, "shares_at_the_fermi_level_percent": {"Al 3p": 43, "Ag 4d": 6, "the rest": 51}, "states_at_the_fermi_level_per_eV_per_atom_of_its_element": {"Ag 4d": 0.035, "Al 3p": 0.27}}, "ground_state": {"method": "r²SCAN", "program": "our DFT code", "energy_above_hull_meV_per_atom": 15, "magnetic_order": "none"}, "notes_on_the_results": {"notes": ["Within 1.5 eV of the Fermi level the density of states, per eV and atom and averaged over about 0.1 eV, is highest (0.42) at the upper end of that range. Within 1.5 eV of the Fermi level it is lowest (0.20) at −1.20 eV.", "The rest of the states lies in shells that aren't named, such as most elements' outer s, or in no orbital, as between the atoms. At the Fermi level it is so large that the named shells are a poor description. Most metals' empty p shells aren't projected on, so their neighbours' counts and shares take in part of that weight.", "The remaining notes are on the crystal's structure and ground state.", "The crystal lies 15 meV per atom above another structure of this formula, one from our own calculations in space group Cmcm."]}, "run_times": {"this_property": ["Our DFT code, r²SCAN single point with density of states (6 atoms, 9×9×9 k-mesh, 17×17×17 k-mesh for the density of states): 15 s on 16 vCPUs (AMD EPYC)."]}}